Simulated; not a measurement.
{"formula": "ZrTi3N4", "space_group": "Cmmm", "property": "orbital make-up of the electronic states", "method": {"name": "r²SCAN, with Löwdin's projections of the states", "program": "our DFT code", "known_error": "In our tests on 61 crystals, our DFT code and VASP agreed within 0.05 eV on a centre and 1 point on a share nine times in ten, but another choice of orbitals often changes a share by 10 to 60% of itself, and typically moves a centre by 0.1 eV, or by 0.3 for an early metal's d and 0.7 for a metal's p."}, "notes": ["Our DFT code projects the states on free atoms' orbitals, made orthogonal by Löwdin's method, and our own script averages over energy, so counts and shares are approximate.", "A shell's centre is the mean energy of the middle 80% of its filled states, over all its element's atoms, and its marks are the means around their 10% and 90% points. Its count includes its share of the bonds, so a formally empty shell has one too.", "What a shell has below the lowest energy that is counted, as in the 2s bands of N, O and F, is left out, so its count can be short.", "Energies are from the Fermi level, and states are counted down to −12 eV. A shell may have gaps between its marks, so its centre is a mean and needn't be a level. Weight in a distant band can pull a mark far out, and the centre too.", "Densities of states are of both spins, and are converged to about 5%, except beside narrow peaks and in dips. Those at the Fermi level are averaged over about 0.1 eV, so beside a steep edge they take in its tail.", "The rest of the states lies in shells that aren't named, such as most elements' outer s, or in no orbital, as between the atoms. Most metals' empty p shells aren't projected on, so their neighbours' counts and shares take in part of that weight."], "values": {"filled_shells": {"Zr 4d": {"electrons_per_atom": 2.4, "centre_eV": -4.75, "lower_mark_eV": -7.2, "upper_mark_eV": -0.7}, "Ti 3d": {"electrons_per_atom": 2.5, "centre_eV": -3.85, "lower_mark_eV": -6.6, "upper_mark_eV": -0.4}, "N 2p": {"electrons_per_atom": 4.2, "centre_eV": -5.42, "lower_mark_eV": -7.0, "upper_mark_eV": -3.7}}, "states_at_the_fermi_level_per_eV_per_atom": 0.42, "mean_states_per_eV_per_atom_in_ranges_from_the_fermi_level": {"−1.5 to 0 eV": 0.27, "−0.3 to 0 eV": 0.37, "0 to 0.3 eV": 0.46, "0 to 1.5 eV": 0.66}, "shares_at_the_fermi_level_percent": {"Ti 3d": 74, "N 2p": 13, "Zr 4d": 11, "the rest": 2}, "states_at_the_fermi_level_per_eV_per_atom_of_its_element": {"Zr 4d": 0.37, "Ti 3d": 0.82, "N 2p": 0.11}}, "structure": {"cell": {"a": 6.127, "b": 8.66, "c": 3.066}, "sites": [["Zr", "2a", 0, 0, 0], ["Ti", "2b", 0.5, 0, 0], ["Ti", "4f", 0.25, 0.25, 0.5], ["N", "4h", 0.2618, 0, 0.5], ["N", "4i", 0, 0.2559, 0]], "relaxed_in": "r²SCAN", "starting_structure": "a calculated one from the Alexandria database"}, "ground_state": {"method": "r²SCAN", "program": "our DFT code", "energy_above_hull_meV_per_atom": 53, "magnetic_order": "none"}, "notes_on_the_results": {"notes": ["Within 1.5 eV of the Fermi level the density of states, per eV and atom and averaged over about 0.1 eV, is highest (1.09) at the upper end of that range. Within 1.5 eV of the Fermi level it is lowest (0.14) at the lower end of that range."]}, "run_times": {"this_property": ["Our DFT code, r²SCAN single point with density of states (8 atoms, 588 k-points, 3,549-point k-mesh for the density of states): 10 s on 16 vCPUs (AMD EPYC)."]}}